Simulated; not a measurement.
{"material": "Pm-3m Ti₃AlC(111) on Fm-3m CoSi₂(111)", "family": "joints between two conductors", "design": {"substrate": "CoSi2", "film": "Ti3AlC", "fit": 1}, "method": "One abrupt interface between two stoichiometric slabs in vacuum, at 0 K, with the film strained to the substrate. Indices are on the axes of each space group's standard setting. Each crystal was relaxed beforehand in r²SCAN+rVV10 in VASP. The learned potential PET-MAD ranked its faces and endings, and with D3 chose the arrangement, and but for magnetic metals and some other magnets set the film's thinning and inner displacements and each slab's far face, which DFT holds as they are. r²SCAN+rVV10 in our DFT code (PAW, 480 eV, dipole correction) relaxed up to 6 Å on each side of the interface, and the same atoms of each slab alone, for up to three pairs of endings. The values are those of the pair with the highest work of separation less the cost of its two cuts, which is the potential's less what the bare slabs gain in DFT.", "check_against_measurements": {"summary": "The works were compared with published values for 30 pairs. The 6 pairs of solid elements, whose values rest on estimated surface energies, were 0.27 J/m² off (root mean square), but the 24 of a metal on a carbide, nitride or boride, mostly measured as liquid drops and then raised by 28% (the median by which the solid metals' calculated surface energies exceed their liquids' measured surface tensions), were 1.3 J/m² too high on average, and their differences hardly beat predicting none (1.15 against 1.26 J/m²). The work functions of 41 faces, nearly all of elements, were 0.31 eV off, and 0.11 eV too low on average. Works between other compounds, and the distance, are unchecked. About a fifth of the library was added after this comparison: most of its magnets, ordered alloys and semimetals, every crystal of over 24 atoms, and those with Pr, Nd or a noble gas.", "properties": {"work of separation": {"bar": "missed, with an error in a change of 1.18 J/m², against a bar of 0.45 and 1.44 for predicting no change", "least_change_taken_as_resolved": "1.45 J/m²"}, "contact potential": {"bar": "missed, with an error in a change of 0.41 eV, against a bar of 0.30 and 0.82 for predicting no change", "least_change_taken_as_resolved": "0.45 eV"}}}, "warnings": ["Nothing tests how far the two crystals would react in time, or whether this interface could be grown. Other faces, endings or oxygen contents can give very different values."], "substrate": {"formula": "CoSi2", "space_group": "Fm-3m", "lattice_lengths_A": [5.308, 5.308, 5.308], "face": "(111)", "cells_in_the_ending": 1, "outer_planes_before_relaxing": "Si, Co at 0.8 Å, Si at 1.5 Å", "on_the_relaxed_bare_face": "each element's outermost atom lies at a depth of 0.0 Å for Si and 0.7 Å for Co", "bare_work_function_eV": 5.23}, "film": {"formula": "Ti3AlC", "space_group": "Pm-3m", "lattice_lengths_A": [4.163, 4.163, 4.163], "face": "(111)", "cells_in_the_ending": 1, "outer_planes_before_relaxing": "Ti₃Al, C at 1.2 Å, Ti₃Al at 2.4 Å", "on_the_relaxed_bare_face": "each element's outermost atom lies at a depth of 0.0 Å for Al, 0.1 Å for Ti and 1.3 Å for C", "note": "The lattice lengths are the unstrained crystal's, and the bare levels the strained film's.", "bare_work_function_eV": 4.41}, "fit": "3 cells of Ti₃AlC(111) on 7 of CoSi₂(111), with [1-21] along [2-31], in 85.4 Å² and 159 atoms; the film is strained by −2.6% and −2.6% in the plane and +2.4% along its normal", "values": {"work_of_separation_J_per_m2": 4.03, "shortest_distance_across_A": 2.42, "contact_potential_eV": -0.81}, "standard_errors": {}, "definitions": {"work_of_separation_J_per_m2": "The energy to part the interface into two relaxed slabs, with the film still strained.", "shortest_distance_across_A": "The shortest distance between an atom of the substrate and one of the film.", "contact_potential_eV": "The film's work function less the substrate's, on the bare faces that join."}, "search": ["the learned potential PET-MAD, with D3's dispersion, relaxed 32 placings of 2 pairs of endings, and has a work of separation of 4.09 J/m² for this one", "CoSi₂ ends, before relaxing and in one cell of its face, in Si, Co at 0.8 Å, Si at 1.5 Å", "Ti₃AlC ends, before relaxing and in one cell of its face, in Ti₃Al, C at 1.2 Å, Ti₃Al at 2.4 Å"], "other_endings": ["in the same DFT with Ti₃AlC ending in C, Ti₃Al at 1.2 Å, C at 2.4 Å, which ranks 0.46 J/m² behind: contact potential +0.37 eV and work of separation 3.59 J/m², with a bare work function of 5.60 eV for Ti₃AlC and C–Si nearest across (its joined cell's furthest atom, of Si, moved 0.45 Å)"], "bonding": "shortest distance across 2.42 Å (Ti–Si, the film's atom first); contacts within 1.17 times their covalent radii and 0.7 Å of both atoms' shortest: Ti–Si 24.6 per nm² at 2.42–2.97 Å, Al–Si 3.5 per nm² at 2.48 Å, Ti–Co 17.6 per nm² at 2.62–3.12 Å, Al–Co 3.5 per nm² at 2.81–2.82 Å", "structure": {"cell_A": [[-1.877, 9.751, 0.0], [-7.507, -6.501, 0.0], [0.0, 0.0, 38.4]], "symbols": "Si Co Si Si Co Si Si Co Si Si Co Si Si Co Si Si Co Si Si Co Si Si Co Si Si Co Si Si Co Si Si Co Si Si Co Si Si Co Si Si Co Si Si Co Si Si Co Si Si Co Si Si Co Si Si Co Si Si Co Si Si Co Si Si Co Si Si Co Si Si Co Si Si Co Si Si Co Si Si Co Si Si Co Si C Ti Ti Ti Al C Ti Ti Ti Al C Ti Ti Ti Al C Ti Ti Ti Al C Ti Ti Ti Al C Ti Ti Ti Al C Ti Ti Ti Al C Ti Ti Ti Al C Ti Ti Ti Al C Ti Ti Ti Al C Ti Ti Ti Al C Ti Ti Ti Al C Ti Ti Ti Al C Ti Ti Ti Al C Ti Ti Ti Al", "substrate_atoms": 84, "positions_from_the_learned_potential_A": [[-5.64, -1.08, 7.61], [-5.63, -3.25, 8.22], [-3.76, -2.17, 9.0], [-5.63, -3.25, 10.52], [-3.76, -2.17, 11.3], [-5.63, -1.08, 12.06], [-3.76, -2.17, 13.58], [-5.64, -1.1, 14.36], [-5.63, -3.28, 15.09], [-5.66, -1.13, 16.57], [-5.56, -3.37, 17.44], [-3.76, -2.18, 17.86], [-7.51, 2.17, 7.61], [-7.51, -0.0, 8.22], [-5.63, 1.08, 9.0], [-7.51, 0.0, 10.52], [-5.64, 1.08, 11.3], [-7.51, 2.17, 12.06], [-5.63, 1.08, 13.59], [-7.51, 2.16, 14.39], [-7.51, -0.01, 15.11], [-7.51, 2.16, 16.62], [-7.49, -0.08, 17.46], [-5.72, 1.13, 18.09], [-3.76, 2.17, 7.61], [-3.76, -0.0, 8.22], [-1.88, 1.08, 9.0], [-3.76, 0.0, 10.52], [-1.88, 1.08, 11.3], [-3.76, 2.17, 12.06], [-1.88, 1.09, 13.59], [-3.75, 2.17, 14.37], [-3.78, 0.01, 15.09], [-3.78, 2.17, 16.61], [-3.89, -0.02, 17.44], [-2.03, 1.07, 17.93], [-5.64, 5.42, 7.61], [-5.63, 3.25, 8.22], [-3.76, 4.33, 9.0], [-5.63, 3.25, 10.52], [-3.76, 4.33, 11.3], [-5.63, 5.42, 12.06], [-3.74, 4.33, 13.59], [-5.62, 5.42, 14.35], [-5.63, 3.25, 15.11], [-5.58, 5.41, 16.57], [-5.57, 3.3, 17.46], [-3.69, 4.47, 17.93], [-7.51, -4.33, 7.61], [-0.0, -0.0, 8.22], [-7.51, 4.33, 9.0], [-0.0, 0.0, 10.52], [-7.51, 4.33, 11.3], [-7.51, -4.33, 12.06], [-7.51, 4.33, 13.59], [-7.52, -4.34, 14.37], [-0.01, -0.0, 15.11], [-7.51, -4.37, 16.61], [-0.08, 0.02, 17.46], [-7.51, 4.22, 18.09], [-1.88, 5.42, 7.61], [-1.88, 3.25, 8.22], [-7.51, -2.17, 9.0], [-1.88, 3.25, 10.52], [-7.51, -2.17, 11.3], [-1.88, 5.42, 12.06], [-7.52, -2.18, 13.58], [-1.88, 5.41, 14.37], [-1.88, 3.25, 15.15], [-1.86, 5.43, 16.61], [-1.88, 3.24, 17.56], [-7.42, -2.3, 17.93], [-1.88, -1.08, 7.61], [-3.76, 6.5, 8.22], [-1.88, 7.58, 9.0], [-3.76, 6.5, 10.52], [-1.88, 7.58, 11.3], [-1.88, -1.08, 12.06], [-1.88, 7.58, 13.59], [-1.89, -1.07, 14.36], [-3.73, 6.51, 15.09], [-1.91, -1.04, 16.57], [-3.7, 6.61, 17.44], [-1.79, 7.63, 18.09], [-6.26, -4.35, 30.79], [-3.74, 5.42, 29.75], [-4.7, 2.67, 29.75], [-6.6, 4.87, 29.75], [-7.52, 2.15, 29.56], [-5.01, 4.32, 28.49], [-6.26, 3.24, 27.23], [-5.33, 5.94, 27.23], [-9.08, 2.69, 27.23], [-6.27, -4.35, 27.22], [-7.52, 2.16, 26.01], [-8.77, 1.07, 24.79], [-7.83, 3.78, 24.79], [-5.95, 1.61, 24.79], [-5.01, 4.32, 24.79], [-6.26, -4.33, 23.56], [-3.79, 5.41, 22.32], [-4.7, 2.73, 22.43], [-6.6, 4.87, 22.3], [-7.51, 2.16, 22.36], [-5.05, 4.31, 21.08], [-6.16, 2.95, 20.01], [-7.5, 0.59, 20.01], [-8.87, 2.93, 20.01], [-6.24, -4.05, 19.98], [-2.51, 6.49, 30.79], [-5.62, 0.01, 29.75], [-6.57, -2.75, 29.75], [-8.48, -0.55, 29.75], [-1.89, 3.24, 29.56], [-6.89, -1.1, 28.49], [-8.14, -2.18, 27.23], [-7.2, 0.53, 27.23], [-3.45, 3.78, 27.23], [-2.51, 6.49, 27.22], [-1.89, 3.24, 26.01], [-3.14, 2.15, 24.79], [-2.2, 4.86, 24.79], [-7.83, -3.81, 24.79], [-6.89, -1.1, 24.79], [-2.53, 6.49, 23.56], [-5.61, 0.01, 22.29], [-6.56, -2.69, 22.33], [-8.42, -0.56, 22.43], [-1.88, 3.24, 22.45], [-6.88, -1.06, 21.08], [-0.88, 4.43, 20.15], [-1.35, 1.78, 20.15], [-3.41, 3.51, 20.15], [-2.76, 6.37, 19.98], [-4.39, 1.07, 30.79], [-7.5, -5.41, 29.75], [-2.82, 8.09, 29.75], [-2.85, 0.54, 29.75], [-3.76, -2.18, 29.56], [-1.26, -0.01, 28.49], [-2.51, -1.1, 27.23], [-1.57, 1.61, 27.23], [-5.33, -1.64, 27.23], [-4.39, 1.07, 27.22], [-3.76, -2.18, 26.01], [-5.01, -3.26, 24.79], [-4.08, -0.55, 24.79], [-4.08, 7.03, 24.79], [-1.26, -0.01, 24.79], [-4.38, 1.06, 23.56], [-7.53, -5.45, 22.43], [-2.81, 8.08, 22.3], [-2.8, 0.51, 22.33], [-3.76, -2.17, 22.16], [-1.23, -0.04, 21.08], [-2.23, -1.04, 19.54], [-5.41, 5.69, 19.54], [-5.5, -1.42, 19.54], [-4.14, 0.92, 19.98]], "relaxed_positions_A": [[-5.64, -1.08, 7.61], [-5.63, -3.25, 8.22], [-3.76, -2.17, 9.0], [-5.63, -3.25, 10.52], [-3.76, -2.17, 11.3], [-5.63, -1.08, 12.06], [-3.75, -2.17, 13.59], [-5.65, -1.1, 14.35], [-5.62, -3.28, 15.1], [-5.66, -1.13, 16.59], [-5.55, -3.35, 17.43], [-3.75, -2.17, 17.88], [-7.51, 2.17, 7.61], [-7.51, -0.0, 8.22], [-5.63, 1.08, 9.0], [-7.51, 0.0, 10.52], [-5.64, 1.08, 11.3], [-7.51, 2.17, 12.06], [-5.64, 1.08, 13.59], [-7.5, 2.16, 14.42], [-7.51, -0.01, 15.14], [-7.5, 2.17, 16.67], [-7.48, -0.08, 17.53], [-5.68, 1.12, 18.13], [-3.76, 2.17, 7.61], [-3.76, -0.0, 8.22], [-1.88, 1.08, 9.0], [-3.76, 0.0, 10.52], [-1.88, 1.08, 11.3], [-3.76, 2.17, 12.06], [-1.88, 1.09, 13.59], [-3.75, 2.17, 14.37], [-3.78, 0.0, 15.1], [-3.78, 2.17, 16.61], [-3.87, -0.02, 17.43], [-2.06, 1.08, 17.98], [-5.64, 5.42, 7.61], [-5.63, 3.25, 8.22], [-3.76, 4.33, 9.0], [-5.63, 3.25, 10.52], [-3.76, 4.33, 11.3], [-5.63, 5.42, 12.06], [-3.74, 4.32, 13.59], [-5.61, 5.4, 14.35], [-5.62, 3.25, 15.14], [-5.56, 5.41, 16.59], [-5.56, 3.31, 17.53], [-3.65, 4.49, 17.98], [-7.51, -4.33, 7.61], [-0.0, -0.0, 8.22], [-7.51, 4.33, 9.0], [-0.0, 0.0, 10.52], [-7.51, 4.33, 11.3], [-7.51, -4.33, 12.06], [-7.5, 4.32, 13.59], [-7.5, -4.34, 14.37], [-0.0, 0.0, 15.14], [-7.49, -4.37, 16.62], [-0.08, 0.02, 17.53], [-7.5, 4.26, 18.13], [-1.88, 5.42, 7.61], [-1.88, 3.25, 8.22], [-7.51, -2.17, 9.0], [-1.88, 3.25, 10.52], [-7.51, -2.17, 11.3], [-1.88, 5.42, 12.06], [-7.51, -2.18, 13.59], [-1.87, 5.41, 14.37], [-1.87, 3.25, 15.15], [-1.85, 5.44, 16.62], [-1.87, 3.25, 17.53], [-7.41, -2.33, 17.98], [-1.88, -1.08, 7.61], [-3.76, 6.5, 8.22], [-1.88, 7.58, 9.0], [-3.76, 6.5, 10.52], [-1.88, 7.58, 11.3], [-1.88, -1.08, 12.06], [-1.87, 7.58, 13.59], [-1.87, -1.07, 14.36], [-3.73, 6.52, 15.1], [-1.89, -1.03, 16.59], [-3.7, 6.61, 17.43], [-1.81, 7.62, 18.13], [-6.26, -4.34, 30.88], [-3.74, 5.43, 29.83], [-4.69, 2.68, 29.83], [-6.59, 4.88, 29.83], [-7.51, 2.16, 29.64], [-5.0, 4.33, 28.57], [-6.26, 3.24, 27.31], [-5.32, 5.95, 27.31], [-9.07, 2.7, 27.32], [-6.26, -4.34, 27.3], [-7.51, 2.16, 26.09], [-8.76, 1.08, 24.87], [-7.82, 3.79, 24.87], [-5.94, 1.62, 24.87], [-5.01, 4.33, 24.87], [-6.25, -4.32, 23.64], [-3.77, 5.39, 22.39], [-4.7, 2.75, 22.49], [-6.6, 4.85, 22.38], [-7.51, 2.16, 22.43], [-5.05, 4.35, 21.12], [-6.13, 2.95, 20.07], [-7.5, 0.58, 20.06], [-8.87, 2.96, 20.07], [-6.23, -4.06, 20.07], [-2.5, 6.5, 30.88], [-5.61, 0.01, 29.83], [-6.57, -2.74, 29.83], [-8.47, -0.54, 29.83], [-1.88, 3.24, 29.64], [-6.88, -1.09, 28.57], [-8.13, -2.17, 27.31], [-7.19, 0.53, 27.31], [-3.44, 3.79, 27.32], [-2.51, 6.5, 27.3], [-1.88, 3.25, 26.09], [-3.13, 2.16, 24.87], [-2.19, 4.87, 24.87], [-7.82, -3.8, 24.87], [-6.88, -1.09, 24.87], [-2.52, 6.49, 23.64], [-5.63, 0.03, 22.37], [-6.58, -2.68, 22.4], [-8.41, -0.56, 22.48], [-1.88, 3.24, 22.5], [-6.84, -1.06, 21.12], [-0.9, 4.45, 20.18], [-1.32, 1.79, 20.18], [-3.42, 3.49, 20.18], [-2.76, 6.39, 20.06], [-4.38, 1.08, 30.88], [-7.49, -5.4, 29.83], [-2.81, 8.1, 29.83], [-2.84, 0.54, 29.83], [-3.76, -2.17, 29.64], [-1.25, -0.01, 28.57], [-2.5, -1.09, 27.31], [-1.56, 1.62, 27.31], [-5.32, -1.63, 27.32], [-4.38, 1.08, 27.3], [-3.75, -2.17, 26.09], [-5.01, -3.26, 24.87], [-4.07, -0.55, 24.87], [-4.07, 7.04, 24.87], [-1.25, -0.0, 24.87], [-4.37, 1.06, 23.64], [-7.53, -5.45, 22.49], [-2.78, 8.11, 22.37], [-2.78, 0.53, 22.39], [-3.75, -2.17, 22.29], [-1.24, -0.05, 21.12], [-2.21, -1.04, 19.53], [-5.42, 5.68, 19.53], [-5.49, -1.41, 19.54], [-4.16, 0.91, 20.07]], "largest_force_eV_per_A": 0.024}, "run_times": ["structure search with the learned potential PET-MAD and D3 (159 atoms): 314 s on 16 vCPUs (AMD EPYC).", "r²SCAN+rVV10 relaxation of a slab in our DFT code, 5 runs (75 to 159 atoms): 70 to 390 s each on 16 vCPUs (AMD EPYC, Intel Xeon).", "r²SCAN+rVV10 single point of a slab in our DFT code, 5 runs (75 to 159 atoms): 80 to 913 s each on 16 vCPUs (Intel Xeon)."]}